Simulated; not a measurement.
{"formula": "KDySiSe4", "space_group": "P2_1", "property": "refractive index and optical absorption", "method": {"name": "r²SCAN+rVV10 by independent particles, moved to HSE06's gap, without excitons, local fields, phonons or spin–orbit coupling", "program": "our DFT code", "known_error": "We have no test with 4f electrons held in the core, and in our tests on 54 other crystals with direct gaps over 1.2 eV, it missed the refractive index measured below the gap by 3% on average."}, "notes": ["The 4f electrons of Dy are held in the core, so every transition from or to them is missing, and the real crystal can absorb light below these onsets.", "The onsets share the error of HSE06's gap. In our tests on six semiconductors with 4f electrons in the core, HSE06's gap was narrower than the measured one, mostly an edge of absorption, by 0.35 eV on average and by up to 0.6.", "Coordinates of k are in the reciprocal axes of the conventional cell.", "The remaining notes are on the crystal's structure and ground state.", "Dy is calculated as trivalent, with its 4f electrons held in the core, so their moment and levels are left out. Its PAW file is pslibrary's, regenerated with an added f projector that was set by agreement with VASP.", "The gap in r²SCAN+rVV10 is usually too narrow, but the 4f levels that are left out, above all Pr's and Tb's, can really lie inside a wide gap, and make the real one narrower still."], "structure": {"cell": {"a": 6.618, "b": 6.898, "c": 8.794, "beta": 108.01}, "sites": [["K", "2a", 0.2457, 0, 0.4385], ["Dy", "2a", 0.2687, 0.0113, 0.9483], ["Si", "2a", 0.2818, 0.4748, 0.1776], ["Se", "2a", 0.0735, 0.4177, 0.9239], ["Se", "2a", 0.0838, 0.4741, 0.3433], ["Se", "2a", 0.468, 0.7372, 0.7739], ["Se", "2a", 0.4868, 0.7457, 0.2092]], "relaxed_in": "r²SCAN+rVV10", "starting_structure": "a guess, made by putting other elements into another crystal's structure, and relaxing or resizing it with learned potentials"}, "values": {"refractive_index_at_long_wavelengths": 2.32, "electronic_permittivity": 5.4, "refractive_index_at_589_nm": 2.45, "refractive_index_at_589_nm_by_polarisation": {"nearly perpendicular to the ab plane": 2.37, "along b": 2.45, "at 4° from a": 2.51}, "birefringence_at_long_wavelengths": 0.115, "birefringence_at_589_nm": 0.147, "abbe_number": 14, "onset_of_direct_absorption_at_1_per_μm_eV": 3.36, "onset_above_band_gap_eV": 0.26, "onset_of_direct_absorption_at_10_per_μm_eV": 3.87, "direct_absorption_at_589_nm_per_μm": 0, "efficiency_of_an_ideal_solar_cell_0.5_μm_thick_by_direct_absorption_percent": 1.8}, "ground_state": {"method": "r²SCAN+rVV10", "program": "our DFT code", "energy_above_hull_meV_per_atom": 0, "magnetic_order_without_4f_moments": "none"}, "notes_on_the_results": {"notes": ["Every transition is moved up by 0.54 eV, which makes the least direct gap 3.18 eV, as in HSE06. The band gap in HSE06 is 3.10 eV, and without phonons nothing is absorbed between the two.", "The transition across r²SCAN+rVV10's least direct gap, at the zone-boundary point k = (0.5, 0, −0.5), is forbidden or nearly so: its Kane energy 2|p|²/m is under 0.01 eV. The first transition at that point whose mean Kane energy is 1 eV or more lies 1.07 eV higher.", "The polarisations' onsets lie close together: their spread, from where one reaches 1 per μm to where all do, is 0.07 eV.", "Up to 10 eV, the mean ε₂, smoothed by 0.1 eV, has a peak of 9.1 at 7.2 eV.", "Sunlight (AM1.5G) offers 1.4 mA/cm² above the band gap of 3.10 eV, of which a film 500 nm thick on a mirror, with no reflection at its front, absorbs 0.7 by direct transitions. With only the radiative loss of a perfect absorber with that gap, a film's efficiency would be 1.8%."]}, "run_times": {"this_property": ["Our DFT code, HSE06 single point with band energies (14 atoms, 24 k-points, bands at 7 k-points): 4.5 min on 16 vCPUs (Intel Xeon).", "Our DFT code, r²SCAN+rVV10 single point with independent-particle optics (14 atoms, 48 k-points, 24-point k-mesh for the optics, 167 bands, k·p interpolation between the k-points): 3.1 min on 4 vCPUs (Intel Xeon).", "Our DFT code, r²SCAN+rVV10 single point with independent-particle optics (14 atoms, 48 k-points, 1 k-point for the optics, 40 empty bands): 1.7 min on 4 vCPUs (Intel Xeon).", "Together these used 92 vCPU-minutes."]}}